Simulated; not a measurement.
{"formula": "AsSe", "space_group": "P-3m1", "property": "a calculation that gave no result", "of": {"calculation": "the electrons' response", "settings": {"functional": "hse06"}}, "method": {"name": "the electrons' response in HSE06, for the crystal as relaxed in r²SCAN+rVV10", "program": "dft"}, "caution": "The crystal's structure or ground state is in some doubt; see the notes after the results.", "structure": {"cell": {"a": 3.76, "c": 22.544}, "sites": [["As", "2c", 0, 0, 0.1303], ["As", "2d", "1/3", "2/3", 0.2856], ["As", "2d", "1/3", "2/3", 0.529], ["Se", "2c", 0, 0, 0.3504], ["Se", "2d", "1/3", "2/3", 0.0658], ["Se", "2d", "1/3", "2/3", 0.7918]], "relaxed_in": "r²SCAN+rVV10", "starting_structure": "a guess, made by putting other elements into a known structure and scaling its cell"}, "ground_state": {"method": "r²SCAN+rVV10", "program": "dft", "energy_above_hull_meV_per_atom": 35, "magnetic_order": "none"}, "notes_on_the_results": {"notes": ["The electrons, or their response, did not reach self-consistency.", "The remaining notes are on the crystal's structure and ground state.", "Another structure of this formula, a measured one (COD 9013605) in space group P2_1/c, made of separate As₄Se₄ molecules, lies 30 meV per atom below the crystal.", "The ground state's bands, in r²SCAN+rVV10, touch or overlap only slightly, and that functional can close a real gap."]}, "run_times": {"this_calculation": ["HSE06 single point (12 atoms, 36 k-points): 13 s on 16 vCPUs (AMD EPYC).", "HSE06 DFPT permittivity and Born charges with their ground state, stopped by an error, 2 runs (12 atoms, 36 k-points): 3.0 to 3.4 min each on 32 vCPUs.", "Together these used 3.5 vCPU-hours."]}}